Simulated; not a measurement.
{"formula": "Rb2OsBr4F2", "space_group": "C2/m", "property": "a calculation that gave no result", "of": {"calculation": "magnetocrystalline anisotropy", "settings": {"functional": "r2SCAN", "self-consistent": false}}, "method": {"name": "magnetocrystalline anisotropy, for the crystal as relaxed in r²SCAN+rVV10", "program": "dft"}, "notes": ["The remaining notes are on the crystal's structure and ground state.", "Without a U, the gap in r²SCAN+rVV10 of a compound with moments on an open d shell can be several times too narrow.", "The magnetic orders were compared without spin–orbit coupling, which is strong on Os, and can change which is lowest.", "r²SCAN+rVV10 can choose the wrong magnetic order, or give one to a crystal that really has none."], "caution": "The crystal's structure or ground state is in some doubt; see the notes after the results.", "structure": {"cell": {"a": 11.827, "b": 7.356, "c": 7.308, "beta": 128.17}, "sites": [["Rb", "4i", 0.2507, 0, 0.6973], ["Os", "2a", 0, 0, 0], ["Br", "8j", 0.0339, 0.2404, 0.7947], ["F", "4i", 0.2015, 0, 0.2546]], "relaxed_in": "r²SCAN+rVV10", "starting_structure": "a calculated one from the Alexandria database"}, "ground_state": {"method": "r²SCAN+rVV10", "program": "dft", "energy_above_hull_meV_per_atom": 8, "magnetic_order": "antiferromagnetic"}, "notes_on_the_results": {"notes": ["The anisotropy is not settled, since second variation couldn't be solved, and self-consistent runs alone aren't made for an order of so low a symmetry. The finest k-mesh has 36 points, with a smearing of 0.05 eV.", "The remaining notes are on the crystal's structure and ground state.", "By the formula's charges, its Os has four 5d electrons, and in an octahedron spin–orbit coupling usually leaves such an ion with no moment (J = 0). So the real crystal may well have no moments on Os, and no order of them. In our tests K₂OsBr₆ and Ba₂YIrO₆ kept their moments even with the coupling, though both are really non-magnetic (Warzanowski et al., doi:10.1103/PhysRevB.108.125120, 2023; and Hammerath et al., arXiv:1707.06027, 2017)."]}, "run_times": {"this_calculation": ["r²SCAN single point with force-theorem magnetic anisotropy, stopped by an error (18 atoms, 36 k-points, spin-polarised): 1.7 min on 16 vCPUs (Intel Xeon).", "r²SCAN single point (18 atoms, 36 k-points, spin-polarised): 28 s on 16 vCPUs (Intel Xeon).", "pymatgen, Ewald sums of magnetic dipoles: 1 s on 4 vCPUs (Intel Xeon).", "Together these used 35 vCPU-minutes."]}}